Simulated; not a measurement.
{"formula": "RbLuBeS3", "space_group": "Cmcm", "property": "refractive index and optical absorption", "method": {"name": "r²SCAN by independent particles, moved to HSE06's gap, without excitons, local fields, phonons or spin–orbit coupling", "program": "dft", "known_error": "In our tests on 54 crystals with direct gaps over 1.2 eV, it missed the refractive index measured below the gap by 3% on average, while Abbe numbers were about a quarter too high, and absorption near the edge was often only half the measured."}, "notes": ["The onsets share the error of HSE06's gap. In our tests on 150 semiconductors to which it gave 1 to 4 eV, HSE06 missed the measured gap by 0.3 eV on average, and was up to about 1 eV too narrow in ionic ones.", "Coordinates of k are in the reciprocal axes of the conventional cell.", "The remaining notes are on the crystal's structure and ground state.", "The gap in r²SCAN is typically 20 to 30% too narrow, by our tests."], "structure": {"cell": {"a": 3.814, "b": 14.69, "c": 10.199}, "sites": [["Rb", "4c", 0, 0.2611, 0.25], ["Lu", "4a", 0, 0, 0], ["Be", "4c", 0, 0.5403, 0.25], ["S", "4c", 0, 0.9509, 0.25], ["S", "8f", 0, 0.3855, 0.5759]], "relaxed_in": "r²SCAN", "starting_structure": "a calculated one from the Open Quantum Materials Database"}, "values": {"refractive_index_at_long_wavelengths": 2.11, "electronic_permittivity": 4.44, "refractive_index_at_589_nm": 2.18, "refractive_index_at_589_nm_by_polarisation": {"along a": 2.22, "along b": 2.1, "along c": 2.22}, "birefringence_at_long_wavelengths": 0.098, "birefringence_at_589_nm": 0.119, "abbe_number": 21, "onset_of_direct_absorption_at_1_per_μm_eV": 3.73, "onset_above_band_gap_eV": 0.12, "onset_of_direct_absorption_at_10_per_μm_eV": 4.44, "direct_absorption_at_589_nm_per_μm": 0, "efficiency_of_an_ideal_solar_cell_0.5_μm_thick_by_direct_absorption_percent": 0.4}, "ground_state": {"method": "r²SCAN", "program": "dft", "energy_above_hull_meV_per_atom": 19, "magnetic_order": "none"}, "notes_on_the_results": {"notes": ["Every transition is moved up by 0.59 eV, which makes the least direct gap 3.68 eV, as in HSE06. The band gap in HSE06 is 3.61 eV, and without phonons nothing is absorbed between the two.", "The transition across r²SCAN's least direct gap, at the zone-boundary point k = (0, 1, 0), is weak: its Kane energy 2|p|²/m is 0.94 eV, as a mean over polarisations (2.8 along a, 0.00 along b and 0.00 along c). The first transition at that point whose mean Kane energy is 1 eV or more lies 0.86 eV higher.", "Some polarisation reaches 1 per μm at 3.69 eV, and at 4.30 eV all of them do, a spread of 0.61 eV. By axis, it is first reached at 3.69 eV along a, 4.30 eV along b and 4.05 eV along c.", "Up to 11 eV, the mean ε₂, smoothed by 0.1 eV, has peaks of 6.5 at 5.6 eV and 7.7 at 8.0 eV."]}, "run_times": {"this_property": ["HSE06 single point with band energies (12 atoms, 24 k-points, bands at 3 k-points): 11 s on 16 vCPUs (AMD EPYC).", "r²SCAN single point with independent-particle optics (12 atoms, 81 k-points, 117 bands, k·p interpolation between the k-points): 1.9 min on 4 vCPUs (Intel Xeon).", "r²SCAN single point with independent-particle optics (12 atoms, 81 k-points, 1 k-point for the optics, 34 empty bands): 30 s on 4 vCPUs (Intel Xeon).", "Together these used 13 vCPU-minutes."]}}